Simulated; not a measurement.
{"property": "capture of carriers at a defect's level", "host": "α-quartz SiO₂", "formula": "SiO2", "space_group": "P3_221", "defect": "N on a site of O next to N on a site of O", "symbol": "N_O–N_O", "level": "(0/-1)", "method": "Every value is calculated by DFT, and not measured, in our plane-wave PAW DFT code. Each is under its method's name: the screened hybrid HSE06; DD-r²SCAN, which is r²SCAN with a share of 1/ε∞ = 0.417 of unscreened exact exchange; the middle-range hybrid HISS; or plain r²SCAN, whose gap is too narrow. The cell has 144 sites, on r²SCAN's lattice, with one mean-value k-point and smooth cutoffs centred on 510 eV (HSE06 and HISS) and 540 eV (DD-r²SCAN and r²SCAN). Each charge's start came from a search of many sites, shapes and spins in r²SCAN and HSE06, on an earlier build. HSE06 relaxed those starts. To find two states that a downhill path joins, one charge's structure is then given the other charge and relaxed. Each method relaxed both states at those spins, and followed each along the line through the minima, with closed shells kept unpolarised. Lower electronic states were searched for at both minima's structures, and not at the other points. The points take a looser SCF tolerance than the default, which moved a test's energy by under 0.2 meV. Where the carrier leaves its orbital on the defect, the difference of the two curves is extended as a straight line. Levels have Kumagai and Oba's correction (Phys. Rev. B 89, 195205), and count from that method's own band edges. The ions beyond the cell are added, as a second vibration that a point charge displaces, to the relaxation energies, Huang–Rhys factors, light, barriers and cross-sections. Cross-sections follow Alkauskas, Yan and Van de Walle (Phys. Rev. B 90, 075202), on each method's anharmonic curves. All take HSE06's electron–phonon coupling with the bands within 26 meV of the edge, uncorrected for the cell's charge, and a point charge's Sommerfeld factor at HSE06's harmonic mean mass. That analysis is by our own code. There is no spin–orbit coupling, dispersion term, vibrational entropy or narrowing of the gap by vibrations.", "lab_check": {"result": "This kind missed most of the marks that were set before it was compared with measurements. Only its levels passed. The figures are HSE06's, mostly for Si, Ge and GaN, and no gate oxide or silicon nitride was checked.", "levels": "Passed in HSE06 and DD-r²SCAN, and missed in the other two. 55 of 57 were found, and missed by 0.13 eV on average (10% of the gap), and by up to 0.67. DD-r²SCAN's missed by 0.13, HISS's by 0.18 and r²SCAN's by 0.28. Differences within a host missed by 0.14 eV, which is 90% of their mean size, though those over 0.2 eV had the right sign in 93% of pairs. The only three in oxides (Ga₂O₃ and ZnO) were all about 0.4 eV too shallow (34 to 71% of their depth). HSE06's gaps of GaN and AlN are 8% too narrow, and the other hybrids' 5 to 16% too wide. Oxides' gaps may be further off.", "relaxation_energies": "Missed. 20 were too large by 0.17 eV on average (53% of the measured mean), as an offset and not a factor, and the other hybrids' were larger still. In GaN about 0.07 eV of that comes from how the measured ones are defined. Changes within a host were good to 28%, and those over 0.1 eV had the right sign in 96% of pairs. Ten phonon energies were 37% too low, largely as they leave out the ions beyond the cell.", "light": "Missed. All 16 energies were too low, by 0.45 eV on average (17%; DD-r²SCAN's missed by 12% and HISS's by 11%) and by up to 1.3 in ZnO, though changes over 0.2 eV within a host all had the right sign. Ten widths in GaN were within 11% on average, but their order was unreliable.", "cross_sections": "Missed badly. 30 of 44 got a value. The 16 that release under three times their relaxation energy were off by a median factor of 10, and by up to 10⁵. The other 14 were off by a median factor of about 6,000, and by up to 10¹⁰ or more, nearly all too low, as were all 7 at attractive centres.", "barriers": "Missed. The cross-sections' own had a value for only 11, which missed by 0.02 eV on average, or as much as their size. Of the 16 classical barriers on the curves, 8 were under 0.1 eV, and the rest were 0.12 to 2.3 eV. So a high barrier or a small cross-section here doesn't show that the real capture is slow."}, "known_error": "A random sample, of 69 levels of 25 defects, was repeated in HSE06 in a cell about twice as large, at one k-point. In gaps over 2 eV the levels moved by 0.3% of the gap on average, the relaxation energies by 1.5% of their mean and the barriers by 5% of theirs. In narrower gaps those were 1.3%, 7% and 27%, the last mostly in a few cases. Cross-sections typically moved under twofold, but at worst by over 10⁵ (in Ge). By the later, fuller set of those repeats, about one in nine distances between the minima, and one in seven Huang–Rhys factors, moved by 10% or more. Searching 26 crossings in all coordinates changed their barriers by about 20% of their mean, and lowered 5 by over 0.1 eV. In a small cell, VASP's HSE06 repeated 172 sums of the two relaxation energies to 0.3% of their mean in the wider gaps, and to 0.5% in the narrower. In one more it ended in another electronic state, and was 55% higher. A barrier that rests on an extended curve is rough. Searching 61 defects again, with three times the random moves, found a lower state at 7 of their 183 stable charges (4%).", "definitions": "Q is the mass-weighted distance along the straight line from the higher charge's minimum (x = 0) to the lower's (x = 1). A charge's relaxation energy is its energy at the other's structure above its own minimum. Its phonon energy is from the cell's curvature along Q about that minimum, and its Huang–Rhys factor counts the phonons in its relaxation. A barrier on the curves is the least classical energy at which the two states meet, with the carrier at its band's edge. Tunnelling or a crossing off the line can make a real activation energy far lower, and a repulsive centre's field adds to it. Marcus's is (released − λ)²/4λ, for the mean relaxation energy λ, where the two are within twofold. A capture is inverted if it releases more than the final charge's relaxation energy. Light's energies are vertical ones, between the level and that band's edge. They're given where they lie in the gap and both charges keep the carrier on the defect, and don't show that it glows. A width is at half height, for a Gaussian. It takes one vibration along the line for all those in the cell, and so is narrower than they would give wherever soft and stiff ones both take part. A cross-section is for direct capture by many phonons alone, into one final structure, and is the coefficient over √(3kT/m), with the density-of-states mass. It leaves out capture through excited or hydrogen-like states, other vibrations, Auger capture and light, so a real one can be far larger. The carrier is taken to be in its band, though many oxides trap holes by themselves. A host's atom between the sites, with an empty site beside it, has sometimes just swung aside by about 1 Å, with its bonds whole. A small v is a vacancy.", "notes_with_values_in_HSE06_unless_they_name_another_method": ["Some of these results are doubtful; see the notes after them."], "band_gap_eV": {"HSE06": 7.82, "DD-r²SCAN": 10.58, "HISS": 8.97, "r²SCAN": 6.61}, "level_above_valence_band_eV": {"HSE06": 3.91, "DD-r²SCAN": 5.5, "HISS": 4.66, "r²SCAN": 2.76}, "distance_between_the_minima_u½Å": {"HSE06": 6.62, "DD-r²SCAN": 7.38, "HISS": 7.28, "r²SCAN": 6.29}, "longest_move_of_an_atom_Å": {"HSE06": 0.81, "DD-r²SCAN": 0.87, "HISS": 0.86, "r²SCAN": 0.76}, "part_of_each_relaxation_energy_from_ions_beyond_the_cell_eV": 0.33, "states": [{"charge": 0, "net_spin_μB": 0, "structure_in_HSE06": "One N lies 0.79 Å from a 2-fold site of O, with 1 N at 1.63 Å and 2 Si at 1.65 to 1.69 Å. One N lies 0.46 Å from a 2-fold site of O, with 1 N at 1.63 Å and 2 Si at 1.68 to 1.72 Å. Those two atoms are 1.63 Å apart.", "relaxation_energy_eV": {"HSE06": 2.23, "DD-r²SCAN": 2.88, "HISS": 2.85, "r²SCAN": 1.7}, "phonon_energy_meV": {"HSE06": 39, "DD-r²SCAN": 41, "HISS": 44, "r²SCAN": 33}, "Huang_Rhys_factor": {"HSE06": 51.0, "DD-r²SCAN": 65.0, "HISS": 60.0, "r²SCAN": 44.0}}, {"charge": -1, "net_spin_μB": 1, "structure_in_HSE06": "One N lies on a 2-fold site of O, with 2 Si at 1.63 to 1.64 Å. One N lies on a 2-fold site of O, with 2 Si at 1.67 Å. Those two atoms are 2.68 Å apart.", "relaxation_is_a_rough_one_from_an_extended_curve_in": "HSE06, HISS and r²SCAN", "relaxation_energy_eV": {"HSE06": 4.73, "DD-r²SCAN": 5.19, "HISS": 5.25, "r²SCAN": 4.25}, "phonon_energy_meV": {"HSE06": 27, "DD-r²SCAN": 26, "HISS": 27, "r²SCAN": 27}, "Huang_Rhys_factor": {"HSE06": 160.0, "DD-r²SCAN": 190.0, "HISS": 190.0, "r²SCAN": 150.0}}], "electron_capture": {"reaction": "N_O–N_O(0) + e⁻ → N_O–N_O(-1)", "centre": "neutral", "energy_released_eV": {"HSE06": 3.91, "DD-r²SCAN": 5.08, "HISS": 4.32, "r²SCAN": 3.84}, "barrier_rests_on_an_extended_curve_in": "HSE06, HISS and r²SCAN", "barrier_on_the_curves_eV": {"HSE06": 0.04, "DD-r²SCAN": 0.0, "HISS": 0.05, "r²SCAN": 0.01}, "Marcus's_barrier_eV": {"DD-r²SCAN": 0.07, "HISS": 0.0}, "absorbed_light_that_frees_the_carrier_eV": {"HSE06": 6.15, "DD-r²SCAN": 7.95, "HISS": 7.17, "r²SCAN": 5.55}, "direct_multiphonon_cross_section_at_300_K_cm²": {"HSE06": 1.1e-15, "DD-r²SCAN": 4.8e-15, "HISS": 9.1e-16, "r²SCAN": 2.5e-15}, "its_range_among_the_hybrids_in_decades": 0.7, "in_HSE06": {"coupling_eV_per_u½Å": 0.011, "coupling_taken_at": "N_O–N_O(-1)", "Sommerfeld_factor_at_300_K": 1.0, "coefficient_at_300_K_cm³_per_s": 1.8e-08, "cross_section_cm²": {"150 K": 1.1e-15, "450 K": 1e-15}, "its_activation_energy_near_300_K_eV": 0.0}}, "hole_capture": {"reaction": "N_O–N_O(-1) + h⁺ → N_O–N_O(0)", "centre": "attractive", "energy_released_eV": {"HSE06": 3.91, "DD-r²SCAN": 5.5, "HISS": 4.66, "r²SCAN": 2.76}, "barrier_on_the_curves_eV": {"HSE06": "not found, as the level stops moving", "DD-r²SCAN": "not found, as the level stops moving", "HISS": "not found, as the level stops moving", "r²SCAN": "not found, as the level stops moving"}, "Marcus's_barrier_eV": {"DD-r²SCAN": 0.13, "HISS": 0.02}, "emitted_light_eV": {"HSE06": 1.68, "DD-r²SCAN": 2.63, "HISS": 1.81, "r²SCAN": 1.06}, "its_width_at_0_K_eV": {"DD-r²SCAN": 0.56, "HISS": 0.55}, "no_cross_section": "The curves give none."}, "agreement_between_methods": {"the_level_lies": {"in the gap's upper half": "HSE06, DD-r²SCAN and HISS", "in the gap's lower half": "r²SCAN"}, "the_electron's_capture_is": {"not inverted": "HSE06, DD-r²SCAN, HISS and r²SCAN"}, "the_hole's_capture_is": {"inverted": "HSE06, DD-r²SCAN, HISS and r²SCAN"}, "range_of_λ_among_the_hybrids_as_percent_of_its_mean": 15}, "atoms_in_HSE06": {"orbital_that_takes_the_carrier": "By Löwdin's projections at x = 0.43 and one k-point, which can make like atoms differ, it has 45% on N2 (mostly p) and 42% on N1 (mostly p), and 0% on the half of the atoms that is furthest from the defect.", "bonds_and_near_distances_that_change_most_Å_from_0_to_-1": ["N1–N2 1.626 → 2.676", "Si1–O3 1.586 → 1.646", "Si2–N1 1.690 → 1.629", "Si3–N2 1.723 → 1.666", "Si1–O2 1.594 → 1.649", "O1–Si2 1.603 → 1.635"], "columns": "atom | place at x = 0, in Å from the defect's middle | move to x = 1, in Å | moments at x = 0 and 1, in μB | Bader charges likewise", "nearest_atoms": ["N1 | 0.67 0.11 0.44 | 0.20 0.52 0.59 | 0.00 0.32 | -1.61 -2.09", "N2 | -0.67 -0.11 -0.44 | -0.37 0.21 -0.31 | 0.00 0.52 | -1.57 -1.87", "Si1 | 0.00 1.42 -0.30 | 0.00 -0.15 0.11 | 0.00 0.03 | 3.28 3.27", "Si2 | 1.36 -0.99 1.53 | 0.11 0.22 0.08 | 0.00 0.03 | 3.31 3.31", "Si3 | -0.81 -1.16 -1.80 | -0.13 0.09 -0.14 | 0.00 0.05 | 3.30 3.30", "O1 | 1.52 -2.32 0.65 | 0.04 0.35 -0.15 | 0.00 0.00 | -1.68 -1.68", "O2 | 0.83 1.97 -1.55 | 0.10 -0.12 0.13 | 0.00 0.00 | -1.68 -1.68", "O3 | -0.78 2.56 0.47 | -0.10 0.01 -0.16 | 0.00 0.00 | -1.68 -1.68"]}, "curves_in_HSE06": {"columns": "x | Q in u½Å | the cell's energy in eV above its own minimum, of N_O–N_O(0) | of N_O–N_O(-1). Brackets mark a point that the curve leaves out, as one charge's electrons are changing their state there or before it, and a dash one that wasn't obtained.", "points": ["-0.42 | -2.75 | 2.660 | –", "-0.33 | -2.20 | 1.451 | –", "-0.24 | -1.58 | 0.635 | –", "-0.17 | -1.10 | 0.272 | (4.709)", "0.00 | 0.00 | 0.000 | (4.296)", "0.14 | 0.95 | 0.116 | 3.089", "0.29 | 1.89 | 0.369 | 2.020", "0.43 | 2.84 | 0.668 | 1.237", "0.57 | 3.78 | 0.971 | 0.682", "0.71 | 4.73 | 1.268 | 0.303", "0.86 | 5.67 | 1.572 | 0.077", "1.00 | 6.62 | 1.902 | 0.000", "1.19 | 7.90 | 2.422 | 0.151", "1.38 | 9.16 | 3.109 | 0.613", "1.57 | 10.41 | (4.049) | 1.409", "1.77 | 11.71 | (5.350) | 2.600"]}, "host_crystal": {"primitive_cell_Å": ["4.9192 0.0000 0.0000", "-2.4596 4.2602 0.0000", "0.0000 0.0000 5.4160"], "supercell_matrix": [[-2, 1, 0], [-2, -3, 0], [2, 1, 2]], "nearest_image_Å": 13, "means_over_directions_in_r²SCAN": {"optical_permittivity": 2.4, "static_permittivity": 4.5, "mean_longitudinal_optical_phonon_meV": 124}, "masses_of_one_band_and_valley_in_HSE06": {"electron": {"density_of_states": 0.49, "harmonic_mean": 0.49}, "hole": {"density_of_states": 4.2, "harmonic_mean": 3.0}}}, "notes_on_the_results": {"notes_with_values_in_HSE06_unless_they_name_another_method": ["This N_O–N_O(0) lies 0.69 eV above the lowest that was found at that charge, and so is metastable. The level between the two charges' lowest states is at 4.60 eV from the valence band's edge.", "At the other charge's structure N_O–N_O(0) has a lower electronic state than the one whose values are given: by 0.88 eV in HSE06 (net spin 2 μB), 1.67 eV in DD-r²SCAN (net spin 0 μB), 1.41 eV in HISS (net spin 0 μB) and 0.67 eV in r²SCAN (net spin 2 μB).", "In HSE06, DD-r²SCAN, HISS and r²SCAN the level stops moving along the line before it reaches the valence band. An excited state, which an extended curve may follow, or other motions could still take it there, so this doesn't show that holes are captured slowly.", "In HSE06, DD-r²SCAN, HISS and r²SCAN an atom moves by over 0.6 Å, so one straight vibration describes the change only roughly.", "A level that involves a strongly relaxed state can depend on the cell. "]}, "run_times": ["HSE06 relaxation and search for lower electronic states in our DFT code, 4 runs (144 atoms): 16 to 30 s each on one H100.", "HSE06 in our DFT code: both charges' relaxations, the points of both curves, and the searches for lower electronic states (144 atoms): 187 s on one H100.", "HSE06 relaxation of the perfect supercell, and band edges in the primitive cell, in our DFT code (144 atoms): 15 s on one H200.", "HSE06 electron–phonon couplings with the band edges in our DFT code (144 atoms): 129 s on one H100.", "DD-r²SCAN in our DFT code: both charges' relaxations, the points of both curves, and the searches for lower electronic states (144 atoms): 280 s on one H100.", "DD-r²SCAN relaxation of the perfect supercell, and band edges in the primitive cell, in our DFT code (144 atoms): 14 s on one H200.", "HISS in our DFT code: both charges' relaxations, the points of both curves, and the searches for lower electronic states (144 atoms): 235 s on one H100.", "HISS relaxation of the perfect supercell, and band edges in the primitive cell, in our DFT code (144 atoms): 24 s on one H200.", "r²SCAN in our DFT code: both charges' relaxations, the points of both curves, and the searches for lower electronic states (144 atoms): 706 s on 32 vCPUs (AMD EPYC 9755).", "r²SCAN relaxation of the perfect supercell, and band edges in the primitive cell, in our DFT code (144 atoms): 10 s on 32 vCPUs (AMD EPYC)."]}